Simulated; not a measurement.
{"formula": "Bi2MgTiO6", "space_group": "R3", "property": "spin–orbit splittings at the band edges", "method": {"name": "r²SCAN with spin–orbit coupling", "program": "dft", "known_error": "In our tests on 11 semiconductors with no atom heavier than tellurium, r²SCAN's split-off energies were typically 5% under the measured ones (in Carrier and Wei, arXiv:cond-mat/0403409), while its gaps are usually too narrow, and its spin splittings have had only one test against measurement (Sakano et al., arXiv:1205.3005)."}, "notes": ["The bands, and so the gap, were made self-consistent with spin–orbit coupling, with no atom moved.", "Coordinates of k are in the reciprocal axes of the conventional cell.", "The remaining notes are on the crystal's structure and ground state.", "With spin–orbit coupling a gap in r²SCAN is usually too narrow, so it needn't be nearer the real one than the gap without."], "structure": {"cell": {"a": 5.589, "c": 13.98}, "sites": [["Bi", "3a", 0, 0, 0], ["Bi", "3a", 0, 0, 0.493], ["Mg", "3a", 0, 0, 0.7162], ["Ti", "3a", 0, 0, 0.2173], ["O", "9b", 0.1041, 0.3623, 0.7821], ["O", "9b", 0.1108, 0.7722, 0.2795]], "relaxed_in": "r²SCAN", "starting_structure": "a calculated one from the Materials Project"}, "values": {"r²SCAN_gap_without_the_coupling_eV": 3.13, "r²SCAN_gap_with_the_coupling_eV": 2.85, "valence_top_at": "near k = (0.36, −0.22, 0.58)", "conduction_bottom_at": "near k = (0.04, 0.01, 1.5)", "valence_spin_splitting_meV": 19, "conduction_spin_splitting_meV": 34, "conduction_spin_splitting_coefficient_α_eV_Å": 0.28}, "ground_state": {"method": "r²SCAN", "program": "dft", "energy_above_hull_meV_per_atom": 14, "magnetic_order": "none"}, "notes_on_the_results": {"notes": ["Without the coupling, neither edge is a threefold level that lies clear of the other bands, so no split-off energy is given.", "Spins at the valence edge: the band's two branches lie 19 meV apart. The edge is a valley away from the k-points at which time reversal makes them meet, so it has no linear coefficient. Of such points the band comes nearest to the edge at the zone-boundary point k = (0, 0.5, 1), 83 meV lower, near which its branches part by 2αk, with α of 0.12 eV Å roughly along [1 −3 −2], 0.08 roughly along [3 −2 1], and next to nothing at right angles to both.", "Spins at the conduction edge: the band's two branches lie 34 meV apart. The edge lies 0.062 Å⁻¹ from the zone-boundary point k = (0, 0, 1.5), where time reversal makes them meet, and 8.7 meV lower than the band there. Near that point they part by 2αk, with a linear coefficient α of 0.28 eV Å across [0 0 1] and next to nothing along it. The spins circle round the point at right angles to k, in Rashba's pattern. Their component along any one axis makes up at most 50% of their squared length, with each direction of k weighted by its splitting squared. Rashba's pattern makes up 91% of the spins' squared length, with the same weights.", "The remaining notes are on the crystal's structure and ground state.", "Without spin–orbit coupling, a wide gap in r²SCAN of an oxide of Bi is typically within about 10% of the measured edge of absorption."]}, "run_times": {"this_property": ["r²SCAN+SOC single point with band energies (10 atoms, 4×4×4 k-mesh, with a search for the band edges over many further k-points): 18 s on 16 vCPUs (AMD EPYC)."]}}